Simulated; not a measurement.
{"reaction": "AlMe2F → AlMeF + Me", "what": "Loss of Me from fluorodimethylaluminium as a radical, in the gas", "ligands": {"Me": "methyl"}, "about": "Each species is calculated as one uncharged molecule in vacuum, in its lowest form found, whatever its form in a real solid, liquid or vapour. Molecules are chosen to fill series, and some have never been made.", "series": ["Loss of Me from MMe2F as a radical, in the gas", "Loss of X from AlFX2 as a radical, in the gas", "Loss of Me from AlMe2Z as a radical, in the gas", "Loss of Me from AlMeₙF₃₋ₙ as a radical, in the gas"], "method": {"program": "The DFT code, in Gaussian basis sets, with all electrons and scalar relativity (X2C).", "structures": "Shapes, conformers and spins were searched with the learned potential OrbMol-v2. The lowest few of each spin were then relaxed in PBE0-D3(BJ), which also gave the harmonic vibrations. That used x2c-TZVPPall on C and H, and the energies' basis on other atoms.", "energies": "Single points on those structures, each with a search for lower electronic states, in x2c-TZVPPall (quadruple zeta from K on) with added diffuse functions, and with no counterpoise correction. Open shells are unrestricted, and so is a singlet where that lowers it. Each species has the spin that is lowest in ωB97M-V, which is the main method. ωB97M(2) is a double hybrid.", "CCSD(T)": "On restricted Hartree–Fock orbitals, in x2c-TZVPPall, plus MP2's change on going to x2c-QZVPPall with added diffuse functions. Hf to Hg instead have cc-pwCVTZ-PP and cc-pwCVQZ-PP, with core potentials. The valence is correlated, with any shells just under it, and the rest is frozen. It isn't extrapolated to a complete basis.", "thermal_terms": "An ideal gas at 1 bar, of rigid rotors with PBE0-D3(BJ)'s unscaled harmonic vibrations. The entropy of modes under about 100 cm⁻¹ is damped by Grimme's formula. Only one conformer counts, so entropies and free energies of floppy molecules are rough. All the methods share these terms, and the spin–orbit shift.", "charges_and_bond_orders": "Intrinsic charges and spin populations come from the DFT code's own form of intrinsic atomic orbitals, and bond orders are Wiberg–Mayer indices in similar orbitals.", "spin_orbit_coupling": "Only degenerate radicals' first-order lowering is counted, from their PBE0 orbitals, or for a free atom from the DFT code's built-in PBE atom."}, "check_against_measurements": "This reaction counts as unchecked, as the check had too few cases like it. On 36 measured main-group bond enthalpies (nearly all to H, halogens or alkyls, and none of them to Ga or In), ωB97M-V is off by a mean of 10 kJ/mol (3.1%), and passes the marks that were set beforehand.", "check_of_the_search": "Of 139 random reactions that were searched again, with 2.5 times the effort and other random starts, 0 of 263 species and 2 of 32 saddles came out over 4 kJ/mol lower. The largest fall in a barrier was 41 kJ/mol (13%). The reaction enthalpies moved by a mean of 0.1 kJ/mol (0.04%). That leaves out 1 whose repeat hadn't ended.", "products_less_reactants": {"enthalpy_at_298_K_kJ_per_mol": {"ωB97M-V": 357.6, "PBE0-D3(BJ)": 334.9, "r²SCAN-D4": 322.5, "ωB97M(2)": 352.5, "CCSD(T)": 347.1}, "agreement": "The 5 values agree on its sign. They span 35 kJ/mol, or 10% of ωB97M-V's.", "its_parts_kJ_per_mol": {"ωB97M-V electronic energy": 370.5, "spin–orbit shift": 0.0, "PBE0-D3(BJ) zero-point energy": -16.8, "heating to 298 K": 3.9}, "PBE0-D3(BJ)_entropy_at_298_K_J_per_mol_K": 144, "ωB97M-V_Gibbs_energy_at_1_bar_kJ_per_mol": {"298 K": 315, "500 K": 284, "700 K": 254}, "D3(BJ)_dispersion's_part_of_PBE0's_value_kJ_per_mol": 4.0}, "the_broken_bond_in_PBE0-D3(BJ)": {"ligand": "Me", "distances_Å": {"Al–C": 1.942}, "bond_order": 0.82, "relaxed_force_constant_N_per_m": 238, "ligand's_intrinsic_charge_e": -0.39, "ligand's_Bader_charge_e": -0.74, "electronic_energy_to_part_the_unrelaxed_fragments_kJ_per_mol": 387, "their_relaxation_afterwards_kJ_per_mol": {"the rest": -1, "the ligand": -38}}, "ceilings_on_the_rate": {"method": "A rough ceiling, as no path was searched: the equilibrium constant, times the rate at which the two products would rejoin if every collision of hard spheres 5 Å across did so, and at most kT/h. A barrier to rejoining, a change of spin or the need to line up makes the real rate lower, perhaps by powers of ten. It's the forward rate alone, in the high-pressure limit, so a small molecule at a reactor's pressure can be far slower, and a surface far faster. The rates aren't checked against measurements, and an error of 10 kJ/mol changes one 8-fold at 300 °C. The methods share their entropies, whose error can be tenfold too, and isn't in the spread.", "200 °C": {"log10_of_the_rate_per_s": {"ωB97M-V": -21.8, "PBE0-D3(BJ)": -19.3, "r²SCAN-D4": -17.9, "ωB97M(2)": -21.2, "CCSD(T)": -20.6}, "spread_across_methods_in_powers_of_ten": 3.9, "in_ωB97M-V": {"set_by": "the products' parting", "ΔH_kJ_per_mol": 357, "log10_of_the_prefactor_of_exp(−ΔH/RT)_per_s": 17.7}}, "300 °C": {"log10_of_the_rate_per_s": {"ωB97M-V": -14.9, "PBE0-D3(BJ)": -12.8, "r²SCAN-D4": -11.7, "ωB97M(2)": -14.4, "CCSD(T)": -13.9}, "spread_across_methods_in_powers_of_ten": 3.2, "in_ωB97M-V": {"set_by": "the products' parting", "ΔH_kJ_per_mol": 357, "log10_of_the_prefactor_of_exp(−ΔH/RT)_per_s": 17.6}}, "400 °C": {"log10_of_the_rate_per_s": {"ωB97M-V": -10.1, "PBE0-D3(BJ)": -8.3, "r²SCAN-D4": -7.3, "ωB97M(2)": -9.7, "CCSD(T)": -9.3}, "spread_across_methods_in_powers_of_ten": 2.7, "in_ωB97M-V": {"set_by": "the products' parting", "ΔH_kJ_per_mol": 356, "log10_of_the_prefactor_of_exp(−ΔH/RT)_per_s": 17.6}}}, "species": [{"species": "AlMe2F", "name": "fluorodimethylaluminium", "formula": "C2H6AlF", "spin": "singlet", "starts_relaxed": {"by the learned potential": 16, "by DFT, until clearly higher": 1}, "in_PBE0-D3(BJ)": {"bonds_to_the_centre": [{"ligand": "Me", "count": 2, "distances_Å": {"Al–C": 1.942}, "bond_order": 0.82, "relaxed_force_constant_N_per_m": 238, "ligand's_intrinsic_charge_e": -0.39}, {"ligand": "F", "count": 1, "distances_Å": {"Al–F": 1.659}, "bond_order": 0.66, "relaxed_force_constant_N_per_m": 427, "ligand's_intrinsic_charge_e": -0.61}], "angles_degrees": {"C–Al–C": [127], "C–Al–F": [116, 117]}, "centre's_charge_e": {"intrinsic": 1.38, "Bader": 2.37}, "dipole_moment_D": 1.95, "highest_filled_level_eV": -7.94, "orbital_gap_eV": 7.37, "zero_point_energy_kJ_per_mol": 192.0, "entropy_at_298_K_J_per_mol_K": 345, "strongest_harmonic_infrared_bands_[cm⁻¹,km/mol]": [[213, 22], [696, 85], [729, 139], [846, 193], [1222, 54]], "atoms_Å": "Al 0.000 0.000 0.000; C -1.895 0.129 -0.402; H -2.464 -0.635 0.134; H -2.076 -0.039 -1.468; H -2.312 1.106 -0.149; C 1.194 1.463 0.452; H 0.687 2.243 1.025; H 1.573 1.937 -0.460; H 2.062 1.124 1.020; F 0.666 -1.518 -0.082"}}, {"species": "AlMeF", "name": "fluoro(methyl)aluminium", "formula": "CH3AlF", "spin": "doublet", "⟨S²⟩_in_ωB97M-V": 0.752, "starts_relaxed": {"by the learned potential": 24, "by DFT, until clearly higher": 3}, "in_PBE0-D3(BJ)": {"bonds_to_the_centre": [{"ligand": "Me", "count": 1, "distances_Å": {"Al–C": 1.965}, "bond_order": 0.88, "relaxed_force_constant_N_per_m": 200, "ligand's_intrinsic_charge_e": -0.35}, {"ligand": "F", "count": 1, "distances_Å": {"Al–F": 1.662}, "bond_order": 0.68, "relaxed_force_constant_N_per_m": 416, "ligand's_intrinsic_charge_e": -0.61}], "angles_degrees": {"C–Al–F": [116]}, "centre's_charge_e": {"intrinsic": 0.96, "Bader": 1.59}, "centre's_intrinsic_spin_population": 0.8, "dipole_moment_D": 1.95, "highest_filled_level_eV": -5.77, "orbital_gap_eV": 3.37, "zero_point_energy_kJ_per_mol": 97.0, "entropy_at_298_K_J_per_mol_K": 295, "strongest_harmonic_infrared_bands_[cm⁻¹,km/mol]": [[191, 13], [588, 22], [670, 31], [812, 126], [1436, 5]], "atoms_Å": "Al 0.000 0.000 0.000; C -0.793 0.420 -1.748; H -1.883 0.397 -1.656; H -0.498 -0.350 -2.465; H -0.489 1.395 -2.128; F -0.405 -1.472 0.655"}}, {"species": "Me", "name": "methyl radical", "formula": "CH3", "smiles": "[CH3]", "spin": "doublet", "⟨S²⟩_in_ωB97M-V": 0.753}], "run_times": ["search over shapes, conformers and spins, with the learned potential OrbMol-v2, 3 runs (4 to 10 atoms): 14 to 26 s each on 4 vCPUs (AMD EPYC, Intel Xeon).", "PBE0-D3(BJ) relaxations and vibrations, in the DFT code, 3 runs (4 to 10 atoms): 14 to 70 s each on 4 vCPUs (AMD EPYC, Intel Xeon).", "single points in four functionals, with PBE0's charges and bond orders, in the DFT code, 3 runs (4 to 10 atoms): 15 to 33 s each on 4 vCPUs (AMD EPYC).", "CCSD(T) in a triple-zeta basis, and MP2 in a quadruple-zeta one, in the DFT code (10 atoms): 12 s on 8 vCPUs (AMD EPYC).", "CCSD(T) in a triple-zeta basis, and MP2 in a quadruple-zeta one, in the DFT code, 2 runs (4 to 6 atoms): 4 to 20 s each on 4 vCPUs (AMD EPYC).", "PBE0-D3(BJ) single points of the two unrelaxed fragments, in the DFT code (6 atoms): 6 s on 4 vCPUs (AMD EPYC)."]}